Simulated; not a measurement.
{"subject": "Diffusion of one Zr adatom on Os(0001)", "series": ["Adatoms on Os(0001), in which the adatom changes", "Zr adatoms on metals' close-packed faces, in which the substrate's metal changes"], "substrate": "The cell has Os₆₄ and one adatom, in 10.92 × 10.92 Å at 60°, and is 22.0 Å high. It was cut from the hcp crystal (a = 2.731 Å in r²SCAN+rVV10, and r²SCAN+rVV10's c/a of 1.578), with close-packed rows along x, and its lowest 32 atoms are held. The clean slab was relaxed in each semilocal method, also from one random shake, which found nothing lower by over 0.02 eV. No other reconstruction was tried, whatever the real face does.", "method": {"r²SCAN+rVV10": "Plane-wave PAW in the DFT code, with a cutoff of 570 eV (the middle of a smooth one), 3 × 3 k-points centred on Γ, Gaussian smearing of 0.15 eV extrapolated to zero, and a dipole correction. Sites and saddles were run without spin, unless a test of each found a lower magnetic state. Each site and saddle is converged to 0.03 eV/Å on DFT's own forces, and each saddle's DFT curvature along its path is negative or nearly zero, unless a doubt says otherwise. Forces had an SCF tolerance of 1e-6 eV an atom, which is looser than the default. Each energy had the default, and the program's search for lower electronic states.", "PBEsol": "Converged in the same way at its own lattice constant (-0.1%), with a cutoff of 420 eV. Its points began at r²SCAN+rVV10's, and it had no search of its own for other sites or paths.", "RPBE": "Converged in the same way at its own lattice constant (+1.2%), with a cutoff of 420 eV. Its points began at r²SCAN+rVV10's, and it had no search of its own for other sites or paths.", "search": "The learned potential PET-MAD-S v1.6.0, corrected to this case's 14 r²SCAN+rVV10 points, proposed the structures. From 6 unlike places it found 2 sites and traced 2 paths between sites, and 1 exchange with one surface atom, of which DFT followed the lowest if it came within about 0.6 eV of the hops. Every energy here is DFT's, but which sites a saddle joins, and the stability of each point in other directions, rest on that corrected potential. An exchange that DFT didn't follow can still end far below the adatom's lowest site.", "left_out": "The energies have no zero-point or thermal part, and no spin–orbit coupling. The cell is neutral, and the surface has no defects but those named."}, "known_errors": ["Against 87 measured barriers on flat faces, mostly of metals, r²SCAN+rVV10's median error is 26% (0.08 eV), more often too high than too low, which misses our mark of 20%. Between cases that share an adatom or a substrate and differ by over 0.1 eV, it has the right order in 169 of 186 pairs, with a mean error of 47% of the mean difference. The measurements have errors too, and those of different laboratories sometimes differ severalfold. On the 67 that all three have, the median errors are 25% in r²SCAN+rVV10, 26% in PBEsol and 19% in RPBE.", "Against 26 measured adsorption energies of metal atoms, nearly all on metals, r²SCAN+rVV10's median error is 26% (0.53 eV; always guessing the measured median gives 15%), and it binds too strongly in 21. That misses our mark of 10%.", "A harder search from other starts, begun on another potential, was made for 24 random cases of this sort. It changed none of 31 barriers by over 0.03 eV, and 2 more had a value in only one of the searches. Rearranged structures are only met by chance, and it met one over 0.1 eV below the usual search's lowest in 1 of those cases. In one its lowest site was 1.6 eV (20%) higher.", "In 15 random cases on flat metals, two more layers with a finer k-mesh and more vacuum changed barriers by a mean of 0.01 eV (2% of their mean size) and at most 0.03 eV, and adsorption energies by a mean of 0.04 eV (1% or less of their mean size) and at most 0.14 eV. In 1 case the larger cell gave no barrier. In one more the two cells' lowest sites were unlike structures, 2.8 eV apart.", "In 11 random cases on flat metals, a wider cell changed barriers by a mean of 0.01 eV (3% of their mean size) and at most 0.07 eV, and adsorption energies by a mean of 0.04 eV (1% of their mean size) and at most 0.11 eV. In one more the two cells' lowest sites were unlike structures, 1.1 eV apart."], "meanings": "An adsorption energy is from the clean slab and the free atom, and is negative where the atom binds. A barrier for hopping is the highest saddle on the lowest route that was found from the adatom's lowest site to a copy of it, less that site's energy. A structure counts as rearranged, and not as a site, if an atom of the slab has left its place, or if the adatom lies over 2 Å below where it would touch the slab from above (by covalent radii).", "energies_eV": {"barrier for hopping, in the easiest direction": {"r²SCAN+rVV10": 0.431, "PBEsol": 0.416, "RPBE": 0.394}, "adsorption energy": {"r²SCAN+rVV10": -7.349, "PBEsol": -7.977, "RPBE": -6.803}}, "agreement_between_methods": ["The barrier for hopping spans 0.037 eV among these 3 methods, or 9% of their mean size.", "The adsorption energy spans 1.174 eV among these 3 methods, or 16% of their mean size.", "They agree on the sign of each energy that more than one of them gives."], "rates_per_second": {"about": "At 25, 100, 250 and 400 °C, for crossing one copy of that saddle from the site that its barrier counts from, by transition-state theory with no tunnelling or recrossing. Every method takes r²SCAN+rVV10's prefactors, which treat the adatom alone, on a held slab, as a quantum harmonic oscillator. The prefactors haven't been checked against measurements, and an error of 0.1 eV in a barrier changes a rate 49-fold at 25 °C and 5.6-fold at 400 °C.", "hopping, in the easiest direction": {"prefactor": "2.6e12, 2.6e12, 2.6e12, 2.6e12 (from vibrations of 3.0, 3.0 and 7.3 THz at the site, and 3.6 and 7.2 THz across the saddle)", "r²SCAN+rVV10": "1.3e5, 3.9e6, 1.8e8, 1.5e9", "PBEsol": "2.4e5, 6.2e6, 2.5e8, 2.0e9", "RPBE": "5.7e5, 1.2e7, 4.1e8, 2.9e9", "fastest_over_slowest": "4.2, 3.2, 2.3, 1.9"}}, "routes_in_r²SCAN+rVV10": {"barrier for hopping, in the easiest direction": "Routes of this height span the whole plane. On the corrected potential one of them has 2 moves, of 1.6 and 1.6 Å, and advances by (1.4, -2.4) Å."}, "sites_and_saddles_in_r²SCAN+rVV10": {"lowest site": {"place": "an hcp hollow (above an atom of the second layer)", "nearest_neighbours_A": "3 Os at 2.57", "height_over_the_clean_slab's_outermost_atom_A": 2.01, "most_displaced_atom_of_the_slab": "Os, by 0.11 Å", "adatom's_Bader_charge_e": 1.32, "adatom's_Hirshfeld_moment_muB": 0.0, "change_in_the_work_function_eV": -1.34, "atoms_around_the_adatom_A": "Zr 0.00 0.00 0.00; Os 0.00 1.67 -1.96; Os 1.45 -0.84 -1.96; Os -1.45 -0.84 -1.96; Os -2.74 1.58 -2.00; Os 2.74 1.58 -2.00; Os 0.00 -3.16 -2.00; Os 0.00 0.00 -4.10"}, "saddle of the hop": {"energy_over_the_lowest_site_eV": 0.431, "place": "0.2 Å from a bridge", "nearest_neighbours_A": "2 Os at 2.50, 1 Os at 2.90", "height_over_the_clean_slab's_outermost_atom_A": 2.04, "most_displaced_atom_of_the_slab": "Os, by 0.10 Å", "adatom's_Bader_charge_e": 1.32, "adatom's_Hirshfeld_moment_muB": 0.0, "change_in_the_work_function_eV": -1.34, "adatom's_rough_share_of_the_motion_along_the_path": 0.95, "atoms_around_the_adatom_A": "Zr 0.00 0.00 0.00; Os 1.46 0.22 -2.01; Os -1.46 0.22 -2.01; Os 0.00 -2.13 -1.96; Os 0.00 2.63 -1.99; Os 2.74 -2.13 -2.04; Os -2.73 -2.14 -2.04"}, "other site 1": {"energy_over_the_lowest_site_eV": 0.363, "place": "an fcc hollow (above no atom of the second layer)", "nearest_neighbours_A": "3 Os at 2.58", "height_over_the_clean_slab's_outermost_atom_A": 2.05, "most_displaced_atom_of_the_slab": "Os, by 0.07 Å", "adatom's_Bader_charge_e": 1.33, "adatom's_Hirshfeld_moment_muB": 0.0, "change_in_the_work_function_eV": -1.35, "atoms_around_the_adatom_A": "Zr 0.00 0.00 0.00; Os -1.41 0.81 -2.00; Os 1.41 0.81 -2.00; Os 0.00 -1.63 -2.00; Os 0.00 3.17 -2.03; Os -2.74 -1.59 -2.03; Os 2.75 -1.59 -2.03"}}, "clean_surface": {"work_function_eV": {"r²SCAN+rVV10": 5.48, "PBEsol": 5.47, "RPBE": 5.2}, "top_layer's_d_band_centre_from_the_Fermi_level_eV": {"r²SCAN+rVV10": {"Os": -1.7}}}, "free_atom": {"moment_muB": {"r²SCAN+rVV10": 4.0, "PBEsol": 4.0, "RPBE": 2.0}, "note": "Each is that method's lowest state, while the real atom has 2 unpaired electrons (by ASE's table)."}, "run_times": ["r²SCAN+rVV10 relaxation of a bulk metal in the DFT code (2 atoms): 18 s on 8 vCPUs (AMD EPYC).", "r²SCAN+rVV10 relaxation of a clean slab (64 atoms): 483 s on 16 vCPUs (AMD EPYC).", "search for sites and paths on the learned potential PET-MAD-S v1.6.0 (65 atoms): 136 s on 8 vCPUs (Intel Xeon).", "r²SCAN+rVV10 single points that steer the search in the DFT code, 3 runs (65 atoms): 13 to 21 s each on one H100.", "search for sites and paths on the learned potential PET-MAD-S v1.6.0, corrected to the DFT points so far, 2 runs (65 atoms): 169 to 175 s each on 8 vCPUs (AMD EPYC, Intel Xeon).", "r²SCAN+rVV10 points that settle a minimum, and its search for lower states, in the DFT code, 2 runs (65 atoms): 51 to 77 s each on one H100.", "r²SCAN+rVV10 points that settle a saddle, and its search for lower states, in the DFT code (65 atoms): 58 s on one H100.", "r²SCAN+rVV10 single point of a clean slab, with the search for lower states, in the DFT code (64 atoms): 1,715 s on 16 vCPUs (Intel Xeon).", "r²SCAN+rVV10 states of a free atom in the DFT code (1 atoms): 752 s on 8 vCPUs (AMD EPYC).", "r²SCAN+rVV10 single points for the adatom's vibrations in the DFT code, 2 runs (65 atoms): 24 to 30 s each on one H100.", "PBEsol relaxation of a bulk metal in the DFT code (2 atoms): 9 s on 8 vCPUs (AMD EPYC).", "PBEsol relaxation of a clean slab, 2 runs (64 atoms): 23 to 319 s each on 16 vCPUs (AMD EPYC).", "PBEsol single point of a clean slab, with the search for lower states, in the DFT code (64 atoms): 318 s on 16 vCPUs (AMD EPYC).", "PBEsol states of a free atom in the DFT code (1 atoms): 100 s on 8 vCPUs (AMD EPYC).", "PBEsol points that settle a minimum, and its search for lower states, in the DFT code (65 atoms): 29 s on one H100.", "PBEsol points that settle a saddle, and its search for lower states, in the DFT code (65 atoms): 34 s on one H100.", "RPBE relaxation of a bulk metal in the DFT code (2 atoms): 9 s on 8 vCPUs (AMD EPYC).", "RPBE relaxation of a clean slab, 2 runs (64 atoms): 32 to 323 s each on 16 vCPUs (AMD EPYC).", "RPBE single point of a clean slab, with the search for lower states, in the DFT code (64 atoms): 361 s on 16 vCPUs (AMD EPYC).", "RPBE states of a free atom in the DFT code (1 atoms): 22 s on 8 vCPUs (AMD EPYC).", "RPBE points that settle a minimum, and its search for lower states, in the DFT code (65 atoms): 43 s on one H100.", "RPBE points that settle a saddle, and its search for lower states, in the DFT code (65 atoms): 41 s on one H100."]}